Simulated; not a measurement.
{"formula": "Na4MgGe2Se6", "space_group": "C2", "property": "surface energy and band edges", "of": {"face": "(1 1 0)", "terminations": ["half a plane of Na, with Se at 0.70 Å and Mg at 1.20 Å beneath it as cut", "half a plane of Na, with Se at 0.34 Å beneath it as cut"]}, "method": {"name": "r²SCAN on a slab", "program": "dft"}, "notes": ["The cut leaves half of one plane on each side, and a face that ends in a whole plane can have very different values.", "The cut breaks 14.0 Na–Se (2.94 to 3.14 Å) and 4.0 Mg–Se (2.82 to 2.83 Å) bonds per nm², for the two new faces together.", "The slab's two sides differ, so its energy and stress are their means, and any pair of numbers is in the order of the terminations.", "The slab is bare and stoichiometric. A learned potential (PET-OMat) chose its cut.", "The remaining notes are on the crystal's structure and ground state.", "The gap in r²SCAN is typically 20 to 30% too narrow, by our tests."], "caution": "Some of these results are doubtful; see the notes after them.", "values": {"mean_surface_energy_J_per_m2": null, "ionisation_energy_eV": null, "electron_affinity_eV": null}, "structure": {"cell": {"a": 7.74, "b": 11.987, "c": 7.103, "beta": 106.85}, "sites": [["Na", "2a", 0, 0, 0], ["Na", "2a", 0, 0.3093, 0], ["Na", "2a", 0, 0.6753, 0], ["Na", "2b", 0, 0.8465, 0.5], ["Mg", "2b", 0, 0.485, 0.5], ["Ge", "4c", 0.1627, 0.1617, 0.5562], ["Se", "4c", 0.2255, 0.504, 0.2507], ["Se", "4c", 0.2292, 0.6507, 0.7207], ["Se", "4c", 0.2326, 0.3313, 0.7354]], "relaxed_in": "r²SCAN", "starting_structure": "a calculated one from the Materials Project", "slab": {"atoms": 78, "thickness_A": 18.9, "surface_cell": {"a": 7.13, "b": 14.21, "gamma": 99.0}}}, "ground_state": {"method": "r²SCAN", "program": "dft", "energy_above_hull_meV_per_atom": 0, "magnetic_order": "none"}, "notes_on_the_results": {"notes": ["As cut, the slab has an electric field inside, from a polar cut or from charge that passes between its sides, and it wasn't relaxed. Another termination of this face needn't have one. Such a field tilts a slab's levels, and makes its energy depend on its thickness. So its figures are unreliable, and none is given as a value."], "on_the_method": {"known_error": "None applies, since it gives no value."}}, "run_times": {"this_property": ["The learned potential PET-OMat, first guess at the structure, which DFT may not use (13 atoms): 10 s on 4 vCPUs (AMD EPYC).", "The learned potential PET-OMat, screening and relaxations of candidate slabs, 5 runs (at most 128 atoms): from 85 s (1 face) to 6.7 min (15 faces) on 16 vCPUs (AMD EPYC), summing to 14 min.", "r²SCAN single point, 18 runs: from 19 s (26 atoms, 36 k-points) to 11 min (130 atoms, 24 k-points, cell with vacuum) on 16 vCPUs (AMD EPYC), summing to 36 min.", "r²SCAN single point, 6 runs: from 18 s (13 atoms, 36 k-points) to 42 s (26 atoms, 24 k-points) on 4 vCPUs (AMD EPYC), summing to 2.9 min.", "r²SCAN relaxation in a fixed cell, 2 runs (6 k-points, cell with vacuum, 5 steps): 62 s (52 atoms) and 1.7 min (78 atoms) on 16 vCPUs.", "r²SCAN single point with band energies (78 atoms, 6 k-points, bands at 14 k-points, cell with vacuum): 2.6 min on 16 vCPUs (AMD EPYC).", "r²SCAN single point with band energies, 2 runs (13 atoms, bands at 1 k-point): 13 s (3×3×3 k-mesh) and 20 s (30 k-points) on 4 vCPUs.", "HSE06 single point with band energies (13 atoms, 30 k-points, bands at 5 k-points): 56 s on 16 vCPUs (AMD EPYC).", "HSE06 single point (52 atoms, 4 k-points, cell with vacuum): 2.4 min on 16 vCPUs (AMD EPYC).", "Together these used 16 vCPU-hours.", "These runs were for 7 cuts of its faces together."]}}